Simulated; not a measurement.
{"material": "amorphous Ti₀.₆Si₀.₄O₂ on AlGaAs₂", "family": "amorphous insulators on silicon, germanium and other cubic channels", "design": {"channel": "AlGaAs2", "host": "Ti", "guest": "Si", "share": 0.4, "nitrogen": 0}, "what": "one periodic stack of amorphous Ti₀.₆Si₀.₄O₂ and AlGaAs₂(001), with two interfaces", "formula": "Al24Ga24Ti27As40O102Si18", "method": "A stack is periodic, with two abrupt interfaces on AlGaAs₂(001), and has no native oxide, interlayer, hydrogen or fixed charge. Both of the channel's faces end in Al and Ga. The insulator has just enough extra anions to take the electrons of the faces' cut bonds. The channel is an unstrained, ordered cell of eight atoms, and not a random alloy. The insulator was melted and quenched between the faces by the learned potential PET-MAD, with every mass set to 25 u, under restraints that keep the channel whole, its back bonds free of anions, the anions apart and the film unpolarised. Then r²SCAN relaxed it for up to about eight steps at one k-point, with the channel's inner planes held, and lined up the two sides by the potentials at their atoms. The insulator's edges are medians over 6 cells of the glass alone, which PET-MAD quenched and r²SCAN relaxed. They are from PBE0 with 1/ε∞ of exact exchange, in one snapshot of PET-MAD's zero-point and 300 K vibrations. The channel's edges are HSE06's at r²SCAN's lattice, with the valence edge raised as spin–orbit coupling raises r²SCAN's. The code is our DFT code, but for the channel's lattice and spin–orbit shift and the glass's ε∞, which are VASP's.", "check_against_measurements": {"summary": "This method failed its check, against internal photoemission from one group on 12 channels and photoemission from seven groups on silicon. Between channels, a change in the insulator's conduction edge over the channel's valence edge was 0.68 eV off (root mean square), where 0.5 was allowed and predicting no change gives 0.70. A change of insulator was 0.69 eV off for electrons, against 0.64, and 0.87 for holes, against 0.92. Without silica, both were about twice as far off as predicting no change. Against internal photoemission, the conduction edges of insulators other than silica lay 0.5 eV too low on silicon, on average, and 0.5 eV too high on germanium. Barriers for holes were 0.7 eV too high on average, and Al₂O₃'s and HfO₂'s on silicon 0.9 to 2.3 eV too high. Nine of the alloy channels weren't compared, SiGe among them. The channel's gap, which the barrier for electrons subtracts, is unchecked, as are the density, the permittivity and the bonds.", "properties": {}}, "caveats": ["The potential feels no long-range field, and it sets where the ions near the interface end up, and so the interface's dipole. Melting eight pairs again in r²SCAN moved their mean barriers by up to 0.7 eV, and the standard errors leave that out.", "A stack has a gap if r²SCAN gives it over 0.3 eV at its one k-point. The others are averaged in, and the mean is unsound if they are the majority.", "By our own rule, a cell is partly crystallised if its cations' strongest Bragg peak is over half a perfect crystal's. Glassy ones have 0.15 to 0.4 of it, and some lie between.", "The hybrid's gaps of these glasses can miss those of real films by about 2 eV either way. Silica's is 9.9 eV against a measured 8.9 (Afanas'ev and Stesmans, 2000)."], "this_stack": {"electron_barrier_ev": 0.014, "hole_barrier_ev": 4.369, "r2scan_gap_at_one_k_point_ev": 0.634}, "mean_of_all_stacks": {"electron_barrier_ev": 0.273, "hole_barrier_ev": 4.11, "percent_with_a_gap": 90.0}, "partly_crystallised": false, "strongest_bragg_peak_of_the_cations": 0.246, "mean_atom_of_the_channel_faces": {"bonds_to_insulator_anions": 1.938, "bonds_to_insulator_cations": 0.062, "bonds_along_the_face": 0.0, "share_with_under_four_bonds": 0.125}, "largest_force_left_ev_angstrom": 0.115, "quench_ps": 13.8, "structure_from_learned_potential": {"lattice_angstrom": [[11.347, 0.0, 0.0], [0.0, 11.347, 0.0], [0.0, 0.0, 32.452]], "sites_fractional": [["Al", 0.992, 0.9528, 0.4437], ["Ga", 0.2856, 0.2797, 0.4202], ["Al", 0.0187, 0.5003, 0.4447], ["Ga", 0.2152, 0.7086, 0.4347], ["Al", 0.4941, 0.0183, 0.4494], ["Ga", 0.7172, 0.2275, 0.4324], ["Al", 0.4812, 0.4663, 0.4432], ["Ga", 0.7707, 0.7671, 0.4201], ["As", 0.1178, 0.3767, 0.392], ["As", 0.3819, 0.1146, 0.3903], ["As", 0.1178, 0.8608, 0.3911], ["As", 0.3813, 0.6185, 0.3978], ["As", 0.6186, 0.376, 0.3923], ["As", 0.8804, 0.1153, 0.3995], ["As", 0.6127, 0.8871, 0.3922], ["As", 0.8835, 0.6085, 0.3928], ["Al", 0.9944, 0.2436, 0.3513], ["Ga", 0.245, 0.9948, 0.3501], ["Al", 0.9956, 0.7414, 0.3479], ["Ga", 0.2519, 0.5027, 0.3505], ["Al", 0.4995, 0.2477, 0.3482], ["Ga", 0.7505, 0.0022, 0.3508], ["Al", 0.4975, 0.7494, 0.3511], ["Ga", 0.748, 0.4974, 0.3495], ["As", 0.1246, 0.125, 0.306], ["As", 0.3754, 0.375, 0.306], ["As", 0.1246, 0.625, 0.306], ["As", 0.3754, 0.875, 0.306], ["As", 0.6246, 0.125, 0.306], ["As", 0.8754, 0.375, 0.306], ["As", 0.6246, 0.625, 0.306], ["As", 0.8754, 0.875, 0.306], ["Al", 0.0, 0.0, 0.2622], ["Ga", 0.25, 0.25, 0.2622], ["Al", 0.0, 0.5, 0.2622], ["Ga", 0.25, 0.75, 0.2622], ["Al", 0.5, 0.0, 0.2622], ["Ga", 0.75, 0.25, 0.2622], ["Al", 0.5, 0.5, 0.2622], ["Ga", 0.75, 0.75, 0.2622], ["As", 0.1246, 0.375, 0.2185], ["As", 0.3754, 0.125, 0.2185], ["As", 0.1246, 0.875, 0.2185], ["As", 0.3754, 0.625, 0.2185], ["As", 0.6246, 0.375, 0.2185], ["As", 0.8754, 0.125, 0.2185], ["As", 0.6246, 0.875, 0.2185], ["As", 0.8754, 0.625, 0.2185], ["Al", 0.0, 0.25, 0.1748], ["Ga", 0.25, 0.0, 0.1748], ["Al", 0.0, 0.75, 0.1748], ["Ga", 0.25, 0.5, 0.1748], ["Al", 0.5, 0.25, 0.1748], ["Ga", 0.75, 0.0, 0.1748], ["Al", 0.5, 0.75, 0.1748], ["Ga", 0.75, 0.5, 0.1748], ["As", 0.1246, 0.125, 0.1311], ["As", 0.3754, 0.375, 0.1311], ["As", 0.1246, 0.625, 0.1311], ["As", 0.3754, 0.875, 0.1311], ["As", 0.6246, 0.125, 0.1311], ["As", 0.8754, 0.375, 0.1311], ["As", 0.6246, 0.625, 0.1311], ["As", 0.8754, 0.875, 0.1311], ["Al", 0.0106, 0.9877, 0.0884], ["Ga", 0.2569, 0.25, 0.0851], ["Al", 0.9953, 0.5029, 0.0853], ["Ga", 0.2527, 0.752, 0.0866], ["Al", 0.5009, 0.999, 0.0854], ["Ga", 0.7484, 0.2543, 0.0888], ["Al", 0.4979, 0.5002, 0.0883], ["Ga", 0.7558, 0.7499, 0.0822], ["As", 0.1233, 0.375, 0.0458], ["As", 0.3956, 0.1316, 0.0389], ["As", 0.1325, 0.8723, 0.0403], ["As", 0.3831, 0.6304, 0.0458], ["As", 0.6251, 0.3802, 0.045], ["As", 0.892, 0.1286, 0.0515], ["As", 0.6234, 0.8794, 0.0365], ["As", 0.8811, 0.6264, 0.0356], ["Al", 0.0268, 0.2271, 0.0022], ["Ga", 0.2384, 0.0281, 0.0007], ["Al", 0.041, 0.7268, 0.9913], ["Ga", 0.2356, 0.5202, 0.0066], ["Al", 0.5532, 0.2431, 0.9934], ["Ga", 0.7429, 0.0457, 0.0108], ["Al", 0.5176, 0.7175, 0.9935], ["Ga", 0.7248, 0.5149, 0.9956], ["Ti", 0.9497, 0.799, 0.725], ["O", 0.403, 0.0937, 0.8671], ["O", 0.9168, 0.2699, 0.9698], ["Ti", 0.9706, 0.9304, 0.8189], ["Ti", 0.4921, 0.7946, 0.6872], ["Ti", 0.8973, 0.0526, 0.5683], ["O", 0.703, 0.4619, 0.6257], ["Ti", 0.9396, 0.5497, 0.8821], ["Si", 0.7914, 0.2783, 0.9487], ["O", 0.6635, 0.7868, 0.5421], ["O", 0.0924, 0.0158, 0.797], ["Si", 0.1152, 0.5823, 0.7105], ["O", 0.8319, 0.9363, 0.605], ["O", 0.1402, 0.1938, 0.7529], ["Ti", 0.7417, 0.2904, 0.6051], ["O", 0.3518, 0.0963, 0.7911], ["Ti", 0.6589, 0.6161, 0.5116], ["O", 0.5186, 0.1727, 0.6987], ["Si", 0.3644, 0.3569, 0.9344], ["O", 0.5158, 0.4012, 0.682], ["Ti", 0.6037, 0.6266, 0.7681], ["O", 0.3171, 0.5689, 0.5262], ["Si", 0.493, 0.3701, 0.7931], ["Ti", 0.3052, 0.456, 0.568], ["O", 0.8894, 0.9481, 0.7532], ["Ti", 0.0861, 0.6177, 0.6088], ["Si", 0.4449, 0.2936, 0.7045], ["O", 0.3247, 0.8236, 0.6849], ["O", 0.5719, 0.5147, 0.4828], ["O", 0.1828, 0.9552, 0.6278], ["O", 0.4491, 0.8331, 0.8711], ["Ti", 0.1669, 0.2938, 0.7082], ["O", 0.0067, 0.9456, 0.5514], ["O", 0.3885, 0.4308, 0.8178], ["O", 0.188, 0.7258, 0.5684], ["Si", 0.8698, 0.8126, 0.6254], ["O", 0.0067, 0.7777, 0.61], ["O", 0.7237, 0.0747, 0.7124], ["Si", 0.5846, 0.0622, 0.7211], ["Ti", 0.4416, 0.1899, 0.5845], ["O", 0.0518, 0.6581, 0.8847], ["O", 0.4714, 0.2623, 0.9476], ["O", 0.6218, 0.6225, 0.9775], ["O", 0.5974, 0.6468, 0.8722], ["O", 0.5341, 0.9455, 0.6963], ["O", 0.3566, 0.9863, 0.472], ["Si", 0.8577, 0.0698, 0.7286], ["O", 0.5144, 0.7112, 0.8026], ["O", 0.779, 0.7081, 0.6095], ["Ti", 0.1114, 0.3108, 0.8827], ["O", 0.3732, 0.3655, 0.4539], ["O", 0.0978, 0.8472, 0.7125], ["O", 0.8262, 0.3792, 0.5679], ["O", 0.1322, 0.6038, 0.6609], ["Ti", 0.3974, 0.1199, 0.9193], ["O", 0.4288, 0.3223, 0.752], ["O", 0.2617, 0.7814, 0.4908], ["Si", 0.0739, 0.7892, 0.9032], ["O", 0.8969, 0.562, 0.8272], ["Si", 0.8961, 0.1281, 0.8873], ["O", 0.5635, 0.0474, 0.7692], ["O", 0.269, 0.0578, 0.7045], ["Ti", 0.8829, 0.3122, 0.5173], ["O", 0.2226, 0.659, 0.7316], ["O", 0.1103, 0.6118, 0.4577], ["O", 0.7869, 0.7621, 0.8452], ["O", 0.9389, 0.0755, 0.6875], ["O", 0.1279, 0.1298, 0.9854], ["O", 0.5297, 0.7661, 0.6352], ["Si", 0.2962, 0.7075, 0.5346], ["O", 0.52, 0.1312, 0.5415], ["O", 0.8039, 0.2358, 0.9004], ["O", 0.5882, 0.4707, 0.7793], ["O", 0.5485, 0.676, 0.7177], ["O", 0.8936, 0.1812, 0.7581], ["O", 0.8718, 0.8136, 0.6762], ["Ti", 0.2399, 0.0401, 0.7629], ["O", 0.7862, 0.0096, 0.5202], ["O", 0.309, 0.0021, 0.9448], ["O", 0.3358, 0.295, 0.5653], ["O", 0.596, 0.5862, 0.569], ["O", 0.7303, 0.4037, 0.9532], ["O", 0.3631, 0.6255, 0.8575], ["Si", 0.2424, 0.9344, 0.4942], ["O", 0.6258, 0.0239, 0.8498], ["O", 0.9898, 0.6397, 0.7238], ["O", 0.6949, 0.1797, 0.9756], ["O", 0.1631, 0.4878, 0.5856], ["Si", 0.8514, 0.686, 0.8088], ["O", 0.5932, 0.9539, 0.4885], ["O", 0.2079, 0.4399, 0.867], ["O", 0.422, 0.7749, 0.957], ["O", 0.7472, 0.2532, 0.4904], ["Ti", 0.6663, 0.9804, 0.9008], ["O", 0.6949, 0.7231, 0.4696], ["O", 0.2725, 0.258, 0.9151], ["O", 0.9544, 0.7761, 0.7917], ["O", 0.8253, 0.0196, 0.909], ["Si", 0.9559, 0.1775, 0.6533], ["O", 0.4048, 0.5025, 0.6089], ["Ti", 0.3085, 0.9893, 0.6581], ["Ti", 0.0171, 0.1744, 0.7945], ["Si", 0.2295, 0.7997, 0.7247], ["Si", 0.7187, 0.71, 0.8873], ["O", 0.3948, 0.0789, 0.6217], ["Ti", 0.5084, 0.1017, 0.8196], ["Ti", 0.6594, 0.1187, 0.5137], ["O", 0.0645, 0.2606, 0.6679], ["O", 0.7381, 0.1656, 0.5703], ["Ti", 0.7968, 0.5551, 0.5879], ["O", 0.0599, 0.2871, 0.8278], ["Ti", 0.1269, 0.8881, 0.5803], ["O", 0.1171, 0.9708, 0.4744], ["O", 0.8599, 0.8744, 0.4562], ["O", 0.2144, 0.8089, 0.905], ["O", 0.9077, 0.0833, 0.8367], ["O", 0.6833, 0.8245, 0.9135], ["Ti", 0.5414, 0.4437, 0.6301], ["O", 0.0227, 0.8788, 0.8666], ["O", 0.2401, 0.9462, 0.5439], ["Ti", 0.5571, 0.7358, 0.5807], ["O", 0.3137, 0.2908, 0.6847], ["O", 0.5598, 0.2941, 0.6069], ["O", 0.325, 0.4283, 0.9731], ["O", 0.8327, 0.2514, 0.6481], ["O", 0.8104, 0.616, 0.907], ["O", 0.9459, 0.549, 0.6052], ["O", 0.9529, 0.1816, 0.5292], ["O", 0.0296, 0.1686, 0.8969], ["O", 0.9558, 0.4051, 0.4798], ["O", 0.9977, 0.4094, 0.8999], ["O", 0.5479, 0.2569, 0.8168], ["O", 0.2764, 0.8782, 0.762], ["O", 0.1362, 0.6159, 0.9799], ["O", 0.5402, 0.0361, 0.9302], ["O", 0.7596, 0.6691, 0.7706], ["Si", 0.3399, 0.4849, 0.8604], ["Ti", 0.723, 0.8728, 0.4981], ["O", 0.4192, 0.7594, 0.5534], ["Ti", 0.3584, 0.8584, 0.9181], ["O", 0.1316, 0.4448, 0.7216], ["O", 0.7996, 0.573, 0.5299], ["O", 0.4201, 0.4362, 0.8981], ["Si", 0.4797, 0.7056, 0.8517], ["O", 0.0086, 0.8055, 0.9465], ["O", 0.9834, 0.1255, 0.6084], ["O", 0.591, 0.1427, 0.4573]]}, "structure_after_r2scan": {"lattice_angstrom": [[11.347, 0.0, 0.0], [0.0, 11.347, 0.0], [0.0, 0.0, 32.452]], "sites_fractional": [["Al", 0.9947, 0.9573, 0.4437], ["Ga", 0.2876, 0.28, 0.4229], ["Al", 0.0204, 0.5015, 0.4453], ["Ga", 0.213, 0.7084, 0.4341], ["Al", 0.497, 0.0174, 0.4482], ["Ga", 0.7186, 0.2297, 0.4325], ["Al", 0.4803, 0.4685, 0.4443], ["Ga", 0.7741, 0.7677, 0.4204], ["As", 0.1201, 0.3753, 0.3937], ["As", 0.3819, 0.1168, 0.3912], ["As", 0.1193, 0.862, 0.3917], ["As", 0.3806, 0.6196, 0.3987], ["As", 0.6193, 0.3785, 0.3935], ["As", 0.8809, 0.117, 0.4004], ["As", 0.6146, 0.8855, 0.3931], ["As", 0.885, 0.609, 0.3934], ["Al", 0.9961, 0.2451, 0.3513], ["Ga", 0.2466, 0.9964, 0.3498], ["Al", 0.9967, 0.7425, 0.3479], ["Ga", 0.252, 0.5019, 0.3507], ["Al", 0.5006, 0.2494, 0.3485], ["Ga", 0.7512, 0.0029, 0.3507], ["Al", 0.4976, 0.7488, 0.351], ["Ga", 0.7488, 0.4984, 0.3492], ["As", 0.1246, 0.125, 0.306], ["As", 0.3754, 0.375, 0.306], ["As", 0.1246, 0.625, 0.306], ["As", 0.3754, 0.875, 0.306], ["As", 0.6246, 0.125, 0.306], ["As", 0.8754, 0.375, 0.306], ["As", 0.6246, 0.625, 0.306], ["As", 0.8754, 0.875, 0.306], ["Al", 0.0, 0.0, 0.2622], ["Ga", 0.25, 0.25, 0.2622], ["Al", 0.0, 0.5, 0.2622], ["Ga", 0.25, 0.75, 0.2622], ["Al", 0.5, 0.0, 0.2622], ["Ga", 0.75, 0.25, 0.2622], ["Al", 0.5, 0.5, 0.2622], ["Ga", 0.75, 0.75, 0.2622], ["As", 0.1246, 0.375, 0.2185], ["As", 0.3754, 0.125, 0.2185], ["As", 0.1246, 0.875, 0.2185], ["As", 0.3754, 0.625, 0.2185], ["As", 0.6246, 0.375, 0.2185], ["As", 0.8754, 0.125, 0.2185], ["As", 0.6246, 0.875, 0.2185], ["As", 0.8754, 0.625, 0.2185], ["Al", 0.0, 0.25, 0.1748], ["Ga", 0.25, 0.0, 0.1748], ["Al", 0.0, 0.75, 0.1748], ["Ga", 0.25, 0.5, 0.1748], ["Al", 0.5, 0.25, 0.1748], ["Ga", 0.75, 0.0, 0.1748], ["Al", 0.5, 0.75, 0.1748], ["Ga", 0.75, 0.5, 0.1748], ["As", 0.1246, 0.125, 0.1311], ["As", 0.3754, 0.375, 0.1311], ["As", 0.1246, 0.625, 0.1311], ["As", 0.3754, 0.875, 0.1311], ["As", 0.6246, 0.125, 0.1311], ["As", 0.8754, 0.375, 0.1311], ["As", 0.6246, 0.625, 0.1311], ["As", 0.8754, 0.875, 0.1311], ["Al", 0.0069, 0.9907, 0.0885], ["Ga", 0.2528, 0.254, 0.0856], ["Al", 0.9927, 0.5048, 0.0854], ["Ga", 0.2492, 0.7549, 0.0873], ["Al", 0.4977, 0.0019, 0.0858], ["Ga", 0.7454, 0.2566, 0.0893], ["Al", 0.4948, 0.5026, 0.0887], ["Ga", 0.7528, 0.7518, 0.0834], ["As", 0.1193, 0.3769, 0.0451], ["As", 0.3906, 0.1352, 0.0395], ["As", 0.1283, 0.8754, 0.0405], ["As", 0.3771, 0.6317, 0.0467], ["As", 0.6212, 0.3819, 0.0458], ["As", 0.8859, 0.1308, 0.0518], ["As", 0.6192, 0.88, 0.0381], ["As", 0.8739, 0.6282, 0.0365], ["Al", 0.0164, 0.2299, 0.0028], ["Ga", 0.2308, 0.0343, 0.0023], ["Al", 0.0287, 0.7325, 0.9934], ["Ga", 0.2267, 0.5275, 0.0074], ["Al", 0.5441, 0.2457, 0.9951], ["Ga", 0.7365, 0.0457, 0.0117], ["Al", 0.5102, 0.7232, 0.9962], ["Ga", 0.7157, 0.5189, 0.9967], ["Ti", 0.9474, 0.8111, 0.7258], ["O", 0.3975, 0.1142, 0.8671], ["O", 0.9058, 0.2765, 0.9711], ["Ti", 0.9652, 0.9422, 0.82], ["Ti", 0.4875, 0.8123, 0.6867], ["Ti", 0.8968, 0.0599, 0.5691], ["O", 0.7028, 0.4652, 0.6256], ["Ti", 0.925, 0.5554, 0.8826], ["Si", 0.7795, 0.2831, 0.9504], ["O", 0.6604, 0.7883, 0.5421], ["O", 0.0887, 0.0303, 0.799], ["Si", 0.1178, 0.5962, 0.7111], ["O", 0.8328, 0.9415, 0.6057], ["O", 0.1353, 0.2102, 0.7545], ["Ti", 0.7419, 0.294, 0.6052], ["O", 0.3443, 0.1154, 0.7914], ["Ti", 0.6578, 0.6193, 0.5128], ["O", 0.5167, 0.1882, 0.6974], ["Si", 0.3545, 0.3649, 0.9344], ["O", 0.5094, 0.4148, 0.6767], ["Ti", 0.5904, 0.6459, 0.7696], ["O", 0.3133, 0.5723, 0.5249], ["Si", 0.4846, 0.3858, 0.7931], ["Ti", 0.2987, 0.4562, 0.5649], ["O", 0.8863, 0.9598, 0.7545], ["Ti", 0.087, 0.6219, 0.6091], ["Si", 0.4429, 0.3099, 0.702], ["O", 0.32, 0.8443, 0.6847], ["O", 0.5687, 0.5186, 0.4852], ["O", 0.1729, 0.9663, 0.6279], ["O", 0.4342, 0.8401, 0.8743], ["Ti", 0.1633, 0.3077, 0.7093], ["O", 0.0068, 0.9517, 0.5522], ["O", 0.3713, 0.4377, 0.816], ["O", 0.1856, 0.729, 0.5685], ["Si", 0.8709, 0.8178, 0.626], ["O", 0.0069, 0.7814, 0.6108], ["O", 0.7208, 0.0875, 0.7138], ["Si", 0.581, 0.0789, 0.721], ["Ti", 0.439, 0.1958, 0.5825], ["O", 0.0341, 0.6662, 0.8858], ["O", 0.4584, 0.269, 0.9498], ["O", 0.6159, 0.6308, 0.9793], ["O", 0.5832, 0.6541, 0.8747], ["O", 0.533, 0.9603, 0.697], ["O", 0.3625, 0.9866, 0.4734], ["Si", 0.8542, 0.0821, 0.7302], ["O", 0.503, 0.7281, 0.8053], ["O", 0.7801, 0.7125, 0.611], ["Ti", 0.1009, 0.3197, 0.8858], ["O", 0.3735, 0.3681, 0.457], ["O", 0.0946, 0.8636, 0.7141], ["O", 0.832, 0.3808, 0.5695], ["O", 0.1363, 0.612, 0.6614], ["Ti", 0.3898, 0.129, 0.92], ["O", 0.4336, 0.3421, 0.7495], ["O", 0.2608, 0.7849, 0.4913], ["Si", 0.0575, 0.7958, 0.9055], ["O", 0.884, 0.5707, 0.8276], ["Si", 0.8857, 0.1355, 0.8886], ["O", 0.5553, 0.0669, 0.7689], ["O", 0.2583, 0.074, 0.7046], ["Ti", 0.8828, 0.3142, 0.518], ["O", 0.2241, 0.6765, 0.7315], ["O", 0.1115, 0.6127, 0.4599], ["O", 0.773, 0.7681, 0.847], ["O", 0.9381, 0.088, 0.6898], ["O", 0.1191, 0.1334, 0.9864], ["O", 0.5283, 0.7804, 0.6352], ["Si", 0.293, 0.7103, 0.5343], ["O", 0.5205, 0.1286, 0.5422], ["O", 0.7928, 0.2414, 0.9016], ["O", 0.5772, 0.4925, 0.7832], ["O", 0.5335, 0.6952, 0.7192], ["O", 0.8867, 0.1933, 0.7602], ["O", 0.8708, 0.8222, 0.677], ["Ti", 0.2336, 0.0569, 0.7634], ["O", 0.7863, 0.0108, 0.522], ["O", 0.3016, 0.0096, 0.9447], ["O", 0.3318, 0.2949, 0.5622], ["O", 0.5918, 0.5904, 0.5725], ["O", 0.7175, 0.4081, 0.954], ["O", 0.3526, 0.6297, 0.8588], ["Si", 0.2453, 0.9369, 0.4941], ["O", 0.6159, 0.0355, 0.85], ["O", 0.9931, 0.654, 0.7252], ["O", 0.6859, 0.1846, 0.977], ["O", 0.1596, 0.4915, 0.5847], ["Si", 0.8396, 0.6963, 0.8101], ["O", 0.5983, 0.9562, 0.4885], ["O", 0.1966, 0.4473, 0.8686], ["O", 0.4114, 0.7835, 0.9607], ["O", 0.748, 0.253, 0.4916], ["Ti", 0.6562, 0.9888, 0.9011], ["O", 0.7027, 0.7214, 0.4713], ["O", 0.2593, 0.2658, 0.9172], ["O", 0.9431, 0.7867, 0.7935], ["O", 0.8159, 0.0252, 0.9095], ["Si", 0.9515, 0.1888, 0.6549], ["O", 0.3965, 0.5057, 0.6052], ["Ti", 0.2967, 0.0072, 0.6576], ["Ti", 0.0115, 0.1869, 0.796], ["Si", 0.2277, 0.8175, 0.7248], ["Si", 0.7055, 0.7165, 0.8891], ["O", 0.3889, 0.0924, 0.6222], ["Ti", 0.503, 0.119, 0.8201], ["Ti", 0.6581, 0.1177, 0.5127], ["O", 0.0585, 0.2746, 0.6699], ["O", 0.7392, 0.1673, 0.5719], ["Ti", 0.7983, 0.5589, 0.59], ["O", 0.0475, 0.2978, 0.8303], ["Ti", 0.1265, 0.8929, 0.5799], ["O", 0.1199, 0.9755, 0.4751], ["O", 0.8638, 0.876, 0.4578], ["O", 0.1982, 0.8124, 0.9088], ["O", 0.8995, 0.0912, 0.8379], ["O", 0.6708, 0.8329, 0.9147], ["Ti", 0.5386, 0.453, 0.6241], ["O", 0.0121, 0.8882, 0.8682], ["O", 0.2412, 0.949, 0.5443], ["Ti", 0.5541, 0.7425, 0.581], ["O", 0.3086, 0.3028, 0.685], ["O", 0.5585, 0.3016, 0.6034], ["O", 0.3163, 0.4475, 0.97], ["O", 0.827, 0.2604, 0.6506], ["O", 0.7971, 0.6213, 0.9083], ["O", 0.9468, 0.553, 0.6088], ["O", 0.9546, 0.1839, 0.5305], ["O", 0.0192, 0.176, 0.8985], ["O", 0.9561, 0.4081, 0.4816], ["O", 0.9863, 0.4175, 0.9024], ["O", 0.5417, 0.2745, 0.8172], ["O", 0.2749, 0.8958, 0.7622], ["O", 0.1255, 0.6238, 0.9815], ["O", 0.5329, 0.0476, 0.9305], ["O", 0.747, 0.6835, 0.7718], ["Si", 0.3293, 0.4886, 0.8601], ["Ti", 0.7284, 0.8744, 0.4978], ["O", 0.4151, 0.7611, 0.5545], ["Ti", 0.3434, 0.8613, 0.9214], ["O", 0.1336, 0.4594, 0.7239], ["O", 0.7972, 0.5748, 0.5329], ["O", 0.4127, 0.4333, 0.8957], ["Si", 0.4665, 0.7139, 0.8541], ["O", 0.9911, 0.8112, 0.9485], ["O", 0.9785, 0.1348, 0.6104], ["O", 0.5917, 0.144, 0.4579]]}, "definitions": "The barrier for holes is the channel's valence edge less the insulator's, and that for electrons is the insulator's conduction edge less the channel's. By our own rule, the glass's valence edge passes over one filled level for every 20 anions, which in oxides usually puts it 0.2 to 0.7 eV under the highest, and with nitrogen can put it further. Its conduction edge passes over up to as many empty levels that are spread over fewer than ten atoms.", "run_times": ["r²SCAN and HSE06 on the channel's crystal in our DFT code (8 atoms): 41 s on 16 vCPUs (AMD EPYC).", "melt, quench and vibrations of the glass with PET-MAD, 6 runs (105 atoms): 3,016 to 3,149 s each on 4 vCPUs (AMD EPYC).", "r²SCAN relaxation of the glass in our DFT code, 6 runs (105 atoms): 225 to 812 s each on 16 vCPUs (AMD EPYC, Intel Xeon).", "levels of the glass in our DFT code, once with HSE06 and twice with dielectric-dependent PBE0, 6 runs (105 atoms): 251 to 456 s each on 16 vCPUs (AMD EPYC, Intel Xeon).", "melt and quench of the insulator on the channel with PET-MAD, 10 runs (235 atoms): 505 to 1,388 s each on 16 vCPUs (AMD EPYC, Intel Xeon).", "r²SCAN relaxation of the stack in our DFT code, 10 runs (235 atoms): 285 to 1,510 s each on 16 vCPUs (AMD EPYC, Intel Xeon)."]}